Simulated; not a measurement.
{"formula": "SrLaNiTaO6", "space_group": "F-43m", "property": "band gap", "method": {"name": "HSE06, without phonons or spin–orbit coupling, but for the values that name the coupling", "program": "dft", "known_error": "In our tests on 44 magnetic insulators of 3d metals, HSE06 missed the measured gap, mostly an edge of absorption, by 0.7 eV on average, and was usually too wide."}, "notes": ["Whether the gap is direct is judged in the zone of the magnetic cell, which is twice as large as the crystal's primitive cell and folds its bands.", "Excitations within a partly filled d shell can absorb light far below this gap.", "That is with the moments along c, and is only an estimate, since a magnet's band edges may be other states in the two methods.", "The remaining notes are on the crystal's structure and ground state.", "r²SCAN+U can choose the wrong magnetic order, or give one to a crystal that really has none."], "values": {"band_gap_eV": 4.8, "gap_type": "indirect", "least_direct_gap_eV": 4.96, "band_gap_with_spin_orbit_eV": 4.73, "sizes_of_the_largest_moments_within_atomic_spheres_μB": {"Ni": 1.71}}, "structure": {"cell": {"a": 7.948}, "sites": [["Sr", "4a", 0, 0, 0], ["La", "4b", 0.5, 0.5, 0.5], ["Ni", "4c", 0.25, 0.25, 0.25], ["Ta", "4d", 0.75, 0.75, 0.75], ["O", "24g", 0.5032, 0.25, 0.25]], "relaxed_in": "r²SCAN+U (U = 2.4 eV on Ni)", "starting_structure": "a calculated one from the Alexandria database"}, "ground_state": {"method": "r²SCAN+U", "program": "dft", "energy_above_hull_meV_per_atom": 49, "band_gap_eV": 3.41, "band_gap_with_spin_orbit_eV": 3.34, "magnetic_order": "antiferromagnetic"}, "notes_on_the_results": {"notes": ["The gap with spin–orbit coupling is HSE06's, less the 0.07 eV that the coupling takes from the gap in r²SCAN+U on this structure.", "The remaining notes are on the crystal's structure and ground state.", "Another structure of this formula, one from the Materials Project in space group Cm, lies 33 meV per atom below the crystal."]}, "run_times": {"this_property": ["HSE06 single point with band energies (20 atoms, 25 k-points, bands at 4 k-points, spin-polarised): 42 s on 16 vCPUs (Intel Xeon)."]}}